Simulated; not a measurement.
{"formula": "CsAcTe4", "space_group": "P4/nbm", "property": "orbital make-up of the electronic states", "method": {"name": "r²SCAN+rVV10, with Löwdin's projections of the states", "program": "our DFT code", "known_error": "In our tests on 61 crystals, our DFT code and VASP agreed within 0.05 eV on a centre and 1 point on a share nine times in ten, but another choice of orbitals often changes a share by 10 to 60% of itself, and typically moves a centre by 0.1 eV, or by 0.3 for an early metal's d and 0.7 for a metal's p."}, "notes": ["Our DFT code projects the states on free atoms' orbitals, made orthogonal by Löwdin's method, and our own script averages over energy, so counts and shares are approximate.", "A shell's centre is the mean energy of the middle 80% of its filled states, over all its element's atoms, and its marks are the means around their 10% and 90% points. Its count includes its share of the bonds, so a formally empty shell has one too.", "Energies are from the valence-band top, and states are counted down to −12 eV, or −17 for Cs 5p, Ac 6d, Te 5s and Te 5p. A shell may have gaps between its marks, so its centre is a mean and needn't be a level. Weight in a distant band can pull a mark far out, and the centre too.", "The shares of the highest filled and the lowest empty state are means over any states that are degenerate with them. Those within 0.3 eV can differ, since a flatter band nearby can outweigh that state.", "The rest of the states lies in shells that aren't named, such as most elements' outer s, or in no orbital, as between the atoms. Most metals' empty p shells aren't projected on, so their neighbours' counts and shares take in part of that weight.", "The empty d shell of Cs isn't projected on, so the other atoms' shares take in part of that weight.", "The d shell of Ac is wide enough to take in part of the neighbours' states, so its weight in the filled states can be too high.", "The f shell of Ac is empty in the free atom, so its count is mixed in from other states, and its weight in the filled states depends much on the projection.", "r²SCAN puts the empty f levels of Ac too low, so their share of the lowest empty states can be too high.", "These states are calculated without spin–orbit coupling, which would split Cs 5p and Te 5p.", "The remaining notes are on the crystal's structure and ground state.", "Without spin–orbit coupling, a narrow gap in r²SCAN+rVV10 of a compound of Sb, Te, Hg or Tl can be too wide as well as too narrow."], "structure": {"origin_choice": 2, "cell": {"a": 7.141, "c": 9.626}, "sites": [["Cs", "2a", 0.25, 0.25, 0], ["Ac", "2b", 0.25, 0.25, 0.5], ["Te", "8m", 0.1118, 0.8882, 0.2903]], "relaxed_in": "r²SCAN+rVV10", "starting_structure": "a calculated one from the Alexandria database"}, "values": {"filled_shells": {"Cs 5p": {"electrons_per_atom": 6.0, "centre_eV": -8.91, "lower_mark_eV": -9.1, "upper_mark_eV": -8.8}, "Ac 6d": {"electrons_per_atom": 2.0, "centre_eV": null, "lower_mark_eV": null, "upper_mark_eV": -1.1}, "Ac 5f": {"electrons_per_atom": 0.4, "centre_eV": -3.15, "lower_mark_eV": -10.5, "upper_mark_eV": -0.8}, "Te 5s": {"electrons_per_atom": 1.8, "centre_eV": -10.95, "lower_mark_eV": -12.2, "upper_mark_eV": -8.8}, "Te 5p": {"electrons_per_atom": 4.4, "centre_eV": -2.44, "lower_mark_eV": -4.8, "upper_mark_eV": -1.0}}, "shares_within_0.3_eV_of_the_valence_band_top_percent": {"Te 5p": 84, "Ac 5f": 8, "Ac 6d": 7, "the rest": 1}, "shares_within_0.3_eV_of_the_conduction_band_bottom_percent": {"Te 5p": 65, "Ac 6d": 17, "Te 5s": 8, "Ac 5f": 4, "the rest": 6}, "shares_of_the_highest_filled_state_percent": {"Te 5p": 85, "Ac 5f": 9, "Ac 6d": 6}, "shares_of_the_lowest_empty_state_percent": {"Te 5p": 60, "Ac 6d": 20, "Te 5s": 10, "Ac 5f": 3, "the rest": 6}}, "ground_state": {"method": "r²SCAN+rVV10", "program": "our DFT code", "energy_above_hull_meV_per_atom": 13, "magnetic_order": "none"}, "notes_on_the_results": {"notes": ["Part of Ac 6d lies far down, among the s bands, which pull its lower mark down to −11.0 eV, and can pull its centre too, which comes out at −3.37 eV, so neither is given as a value.", "The highest energy at which Cs 5p holds most of the states is −8.77 eV, and the next band begins 4.15 eV above that."]}, "run_times": {"this_property": ["Our DFT code, r²SCAN+rVV10 single point with density of states (12 atoms, 48 k-points, 384-point k-mesh for the density of states): 38 s on 16 vCPUs (Intel Xeon)."]}}